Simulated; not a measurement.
{"formula": "K2NaTlAs2", "space_group": "Ibam", "property": "spin–orbit splittings at the band edges", "method": {"name": "r²SCAN with spin–orbit coupling", "program": "dft", "known_error": "In our tests on 11 semiconductors with no atom heavier than tellurium, r²SCAN's split-off energies were typically 5% under the measured ones (in Carrier and Wei, arXiv:cond-mat/0403409), while its gaps are usually too narrow, and its spin splittings have had only one test against measurement (Sakano et al., arXiv:1205.3005)."}, "notes": ["The bands, and so the gap, were made self-consistent with spin–orbit coupling, with no atom moved.", "The crystal has an inversion, which with time reversal keeps every level twofold, so no band's spins are split.", "Coordinates of k are in the reciprocal axes of the conventional cell.", "The remaining notes are on the crystal's structure and ground state.", "Without spin–orbit coupling, a narrow gap in r²SCAN+rVV10 of a compound of Sb, Te, Hg or Tl can be too wide as well as too narrow."], "values": {"r²SCAN_gap_without_the_coupling_eV": 0.72, "r²SCAN_gap_with_the_coupling_eV": 0.69, "valence_top_at": "Γ", "conduction_bottom_at": "zone-boundary point k = (0, 1, 0)", "valence_spin_splitting_meV": 0, "valence_spin_splitting_coefficient_α_eV_Å": 0, "conduction_spin_splitting_meV": 0, "conduction_spin_splitting_coefficient_α_eV_Å": 0}, "structure": {"cell": {"a": 6.706, "b": 15.328, "c": 6.865}, "sites": [["K", "8j", 0.2443, 0.1735, 0], ["Na", "4a", 0, 0, 0.25], ["Tl", "4b", 0.5, 0, 0.25], ["As", "8j", 0.2268, 0.3952, 0]], "relaxed_in": "r²SCAN+rVV10", "starting_structure": "a calculated one from the Open Quantum Materials Database"}, "ground_state": {"method": "r²SCAN+rVV10", "program": "dft", "energy_above_hull_meV_per_atom": 0, "magnetic_order": "none"}, "notes_on_the_results": {"notes": ["Without the coupling, the valence edge at Γ has three levels within 286 meV. With it, the second pair of levels there lies 176 meV lower than the first, and the third 396 meV lower. The closest fit to one threefold level has a split-off energy of 236 meV. That doesn't count as a value, since without the coupling another level lies 535 meV lower, and the coupling here may be strong enough to mingle the two.", "Without the coupling, the conduction edge isn't a threefold level that lies clear of the other bands, so it gets no split-off energy."]}, "run_times": {"this_property": ["r²SCAN single point, 2 runs (12 atoms): 10 s (32 k-points) and 15 s (120 k-points) on 4 vCPUs (Intel Xeon).", "r²SCAN single point with band energies (12 atoms, 64 k-points, bands at 80 k-points): 7 s on 16 vCPUs (AMD EPYC).", "r²SCAN single point with band energies (12 atoms, 64 k-points, bands at 15 k-points): 13 s on 4 vCPUs (Intel Xeon).", "r²SCAN+SOC single point with band energies (12 atoms, 48 k-points, with a search for the band edges over many further k-points): 28 s on 16 vCPUs (Intel Xeon).", "Together these used 12 vCPU-minutes."]}}